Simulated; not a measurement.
{"formula": "NbAg2Au8", "space_group": "C2/m", "property": "Mössbauer parameters", "of": {"nucleus": "197Au"}, "method": {"name": "r²SCAN", "program": "dft", "known_error": "Those of linear gold(I) were 11 to 38% too small, and those of square-planar gold(III) up to 1.9 mm/s off, most of all where the measured one is near zero."}, "notes": ["Spin–orbit coupling is left out, which can move the gradients at and beside Au. In our tests it moved some heavy elements' by next to nothing, and Bi's in Bi₂Se₃ by over half."], "caution": "Some of these results are doubtful; see the notes after them.", "values": {"sites": {"Au1": {"isomer_shift_mm_per_s": null, "quadrupole_splitting_mm_per_s": -0.3, "Vzz_1e21_V_per_m2": -2.63, "asymmetry": 0.61, "Vzz_axis": "at 65° to its shortest bond (to Nb)"}, "Au2": {"isomer_shift_mm_per_s": null, "quadrupole_splitting_mm_per_s": 0.52, "Vzz_1e21_V_per_m2": 4.87, "asymmetry": 0.01, "Vzz_axis": "along its bonds to Au and Nb"}, "Au3": {"isomer_shift_mm_per_s": null, "quadrupole_splitting_mm_per_s": -0.62, "Vzz_1e21_V_per_m2": -5.73, "asymmetry": 0.35, "Vzz_axis": "at 35° to its shortest bond (to Au)"}, "Au4": {"isomer_shift_mm_per_s": null, "quadrupole_splitting_mm_per_s": -0.42, "Vzz_1e21_V_per_m2": -3.84, "asymmetry": 0.38, "Vzz_axis": "at 46° to its shortest bond (to Au)"}}}, "structure": {"cell": {"a": 14.781, "b": 4.1, "c": 6.594, "beta": 106.45}, "sites": [["Nb", "2a", 0, 0, 0], ["Ag", "4i", 0.2744, 0, 0.3646], ["Au", "4i", 0.0909, 0, 0.4468], ["Au", "4i", 0.1793, 0, 0.9092], ["Au", "4i", 0.3651, 0, 0.8188], ["Au", "4i", 0.455, 0, 0.2666]], "relaxed_in": "r²SCAN", "starting_structure": "a calculated one from the Alexandria database"}, "ground_state": {"method": "r²SCAN", "program": "dft", "energy_above_hull_meV_per_atom": 34, "magnetic_order": "none"}, "notes_on_the_results": {"notes": ["The parameters are for atoms at rest. Velocities are for the γ ray of 77.3 keV. The splitting has the sign of eQVzz, for the ground level's tabulated quadrupole moment Q of +547 mb (Stone, IAEA, INDC(NDS)-0833, 2021). A site's number counts its element's sites in the structure's order.", "At Au1 the isomer shift comes out as +0.62 mm/s.", "At Au1, a coarser mesh of k-points changes the quadrupole splitting by 0.02 mm/s.", "At Au2 the isomer shift comes out as +0.70 mm/s.", "At Au3 the isomer shift comes out as +1.41 mm/s.", "At Au4 the isomer shift comes out as +0.96 mm/s.", "By Löwdin's projections in the DFT code, Au2's d orbitals hold 9.73 electrons, and dxy + dx²−y² − (dxz + dyz)/2 − dz² is +0.05, with z along the axis of Vzz; Au3's d orbitals hold 9.69 electrons, and dxy + dx²−y² − (dxz + dyz)/2 − dz² is −0.04, with z along the axis of Vzz; Au4's d orbitals hold 9.69 electrons, and dxy + dx²−y² − (dxz + dyz)/2 − dz² is −0.03, with z along the axis of Vzz. These counts move charge from anions to cations, so they compare only between sites with like neighbours, and to about 0.03 electron. A positive imbalance makes Vzz more positive, but uneven p orbitals, which aren't counted, often outweigh it.", "The isomer shift is against a source in Pt, from the density at the nucleus by a straight line that is fitted to the measured shifts of 12 sites. It misses those by nearly a fifth of their range, so the shift isn't given as a value."]}, "run_times": {"this_property": ["r²SCAN single point with electric field gradients (11 atoms, 1,024 k-points): 72 s on 16 vCPUs (Intel Xeon).", "r²SCAN single point with electric field gradients on a coarser k-mesh as a check (11 atoms, 450 k-points): 98 s on 4 vCPUs (Intel Xeon).", "r²SCAN single point (11 atoms, 450 k-points): 21 s on 16 vCPUs (AMD EPYC).", "Together these used 31 vCPU-minutes."]}}